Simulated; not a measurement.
{"material": "amorphous Mg₀.₇B₀.₃O₀.₉₉N₀.₁₁ on GaN", "family": "amorphous insulators on GaN and silicon carbide", "design": {"channel": "GaN", "host": "Mg", "guest": "B", "share": 0.3, "nitrogen": 0.1}, "what": "one cell of amorphous Mg₀.₇B₀.₃O₀.₉₉N₀.₁₁", "formula": "Mg45B19N7O63", "method": "Quenched from the melt with the learned potential PET-MAD, which also gave the vibrations, and relaxed with its cell in r²SCAN (our DFT code). The gap with vibrations is from one snapshot, so its difference from the gap at rest is noisy. A gap is at Γ. It passes over one filled level for every 20 anions, and up to as many empty ones that are spread over fewer than ten atoms. The optical permittivity is from r²SCAN in VASP.", "check_against_measurements": {"summary": "Barriers for holes were compared with 18 photoemission values from three groups, mostly of simple oxides on GaN. A change of insulator within one group's values was 0.63 eV off, against 1.03 eV for predicting no change, but among the metal oxides alone it was hardly better than predicting no change. Barriers for electrons failed the same check (1.6 eV off, no better than no change), and oxynitrides, the interface's own dipole and the other properties are unchecked.", "properties": {"barrier for holes": {"bar": "missed, with an error in a change of 0.63 eV, where 0.5 was allowed and predicting no change gives 1.03", "least_change_taken_as_resolved": "0.65 eV"}}, "failed": {"barrier for electrons": "an error in a change of 1.63 eV, against a bar of 0.50 and 1.60 for predicting no change"}}, "known_limit": "Against 12 measured cases on GaN and SiC, ten of this method's conduction edges were within about 0.8 eV, as often high as low. MgO's was about 3 eV too low, and that of an oxide of Al and Ti 1.5 eV too high. So a change in the barrier for electrons between insulators was no better than predicting none.", "caveats": ["By our own rule, a cell is partly crystallised if its cations' strongest Bragg peak is over half a perfect crystal's. Glassy ones have 0.15 to 0.4 of it, and some lie between.", "The hybrid's gaps of these glasses can miss those of real films by about 2 eV either way. Silica's is 9.9 eV against a measured 8.9 (Afanas'ev and Stesmans, 2000), and MgO's barriers on GaN are 2.3 eV for holes and 0.1 for electrons, against a measured 1.2 and 2.8 (Supardan and colleagues, 2019)."], "quench_ps": 14.4, "partly_crystallised": false, "density_g_cm3": 2.552, "optical_permittivity_zz": 2.668, "gap_ev": {"r2scan": 3.912, "hse06": 4.901, "dielectric_dependent_pbe0": 6.798, "dielectric_dependent_pbe0_with_vibrations": 6.657}, "cations": {"B": {"anions_around": 2.842, "median_bond_angstrom": 1.38}, "Mg": {"anions_around": 4.667, "median_bond_angstrom": 2.035}}, "largest_force_left_ev_angstrom": 0.039, "structure_from_learned_potential": {"lattice_angstrom": [[11.652, 0.0, 0.0], [0.0, 11.652, 0.0], [0.0, 0.0, 11.652]], "sites_fractional": [["Mg", 0.8405, 0.0375, 0.9732], ["O", 0.9983, 0.7737, 0.1844], ["Mg", 0.1399, 0.5282, 0.9087], ["Mg", 0.9703, 0.0954, 0.4503], ["B", 0.5089, 0.5979, 0.3007], ["O", 0.2576, 0.7649, 0.3503], ["O", 0.254, 0.2279, 0.1956], ["N", 0.8021, 0.6226, 0.0754], ["O", 0.7845, 0.4235, 0.8516], ["O", 0.8999, 0.5663, 0.6828], ["Mg", 0.1007, 0.6921, 0.3564], ["O", 0.476, 0.0307, 0.6873], ["Mg", 0.6145, 0.8748, 0.0193], ["B", 0.6781, 0.471, 0.8254], ["B", 0.91, 0.3022, 0.567], ["O", 0.8967, 0.4235, 0.0668], ["Mg", 0.7815, 0.8995, 0.7848], ["Mg", 0.6115, 0.8015, 0.3625], ["Mg", 0.7129, 0.2652, 0.8534], ["O", 0.3873, 0.9677, 0.1301], ["Mg", 0.6431, 0.6573, 0.1537], ["Mg", 0.3925, 0.4263, 0.4435], ["O", 0.3286, 0.3668, 0.7519], ["O", 0.8683, 0.7404, 0.7869], ["Mg", 0.9585, 0.5563, 0.525], ["Mg", 0.0238, 0.0122, 0.7208], ["N", 0.6723, 0.0736, 0.7761], ["Mg", 0.981, 0.2917, 0.9679], ["Mg", 0.0058, 0.6141, 0.1388], ["O", 0.9102, 0.0152, 0.5982], ["B", 0.6085, 0.181, 0.1641], ["O", 0.3545, 0.1739, 0.3627], ["O", 0.7693, 0.8562, 0.9571], ["O", 0.6503, 0.8213, 0.6966], ["O", 0.0989, 0.3543, 0.32], ["Mg", 0.9293, 0.3617, 0.3354], ["O", 0.1849, 0.569, 0.7344], ["Mg", 0.4076, 0.675, 0.0165], ["O", 0.6417, 0.0882, 0.573], ["O", 0.5082, 0.7099, 0.258], ["O", 0.9281, 0.9732, 0.8461], ["Mg", 0.4134, 0.6645, 0.5477], ["O", 0.0656, 0.0768, 0.3038], ["O", 0.1834, 0.9329, 0.1455], ["O", 0.7165, 0.8571, 0.5014], ["O", 0.0594, 0.3805, 0.848], ["O", 0.8475, 0.001, 0.3703], ["O", 0.5691, 0.1866, 0.9199], ["Mg", 0.564, 0.7135, 0.8029], ["B", 0.3286, 0.2526, 0.2823], ["Mg", 0.8707, 0.0826, 0.2285], ["N", 0.1276, 0.6123, 0.5242], ["N", 0.6924, 0.0854, 0.1634], ["Mg", 0.2551, 0.2662, 0.0369], ["Mg", 0.9226, 0.4172, 0.7508], ["Mg", 0.0877, 0.0245, 0.0301], ["O", 0.2071, 0.4322, 0.0456], ["B", 0.6582, 0.9792, 0.2162], ["B", 0.3353, 0.3988, 0.6381], ["Mg", 0.4415, 0.0939, 0.0251], ["O", 0.8589, 0.2749, 0.6705], ["Mg", 0.8528, 0.8337, 0.1161], ["O", 0.046, 0.8436, 0.4233], ["Mg", 0.08, 0.216, 0.2112], ["O", 0.535, 0.7842, 0.5266], ["N", 0.1703, 0.122, 0.7329], ["O", 0.1118, 0.855, 0.7312], ["B", 0.5953, 0.0802, 0.8753], ["B", 0.5901, 0.0618, 0.6762], ["O", 0.4237, 0.7033, 0.7211], ["O", 0.9272, 0.7406, 0.59], ["O", 0.3019, 0.9098, 0.7956], ["B", 0.2954, 0.8977, 0.1268], ["B", 0.8392, 0.5173, 0.0624], ["O", 0.4005, 0.4948, 0.6097], ["B", 0.8953, 0.6823, 0.6868], ["Mg", 0.7696, 0.6821, 0.9144], ["N", 0.9011, 0.5407, 0.357], ["O", 0.5748, 0.5205, 0.2433], ["O", 0.7368, 0.6856, 0.3165], ["O", 0.3227, 0.557, 0.9286], ["O", 0.8343, 0.2068, 0.959], ["O", 0.9358, 0.9863, 0.1045], ["Mg", 0.1305, 0.3261, 0.4812], ["Mg", 0.6973, 0.0171, 0.4379], ["O", 0.5885, 0.9731, 0.316], ["Mg", 0.1358, 0.7796, 0.0665], ["O", 0.0982, 0.1923, 0.0319], ["Mg", 0.4315, 0.0399, 0.2846], ["B", 0.1563, 0.586, 0.6292], ["N", 0.1258, 0.1548, 0.5145], ["Mg", 0.8893, 0.8755, 0.4902], ["Mg", 0.0488, 0.9154, 0.2657], ["Mg", 0.0006, 0.8081, 0.8656], ["O", 0.6665, 0.5872, 0.8195], ["Mg", 0.2066, 0.4406, 0.2203], ["O", 0.3658, 0.3669, 0.2896], ["O", 0.8846, 0.2487, 0.4664], ["B", 0.6357, 0.8187, 0.5797], ["B", 0.1564, 0.1415, 0.6214], ["O", 0.9927, 0.3884, 0.5677], ["B", 0.1918, 0.885, 0.8168], ["Mg", 0.4943, 0.3929, 0.1658], ["B", 0.8162, 0.6123, 0.3372], ["O", 0.0547, 0.6634, 0.973], ["O", 0.9085, 0.2441, 0.2169], ["O", 0.541, 0.9901, 0.928], ["Mg", 0.7945, 0.2768, 0.1061], ["Mg", 0.2146, 0.0797, 0.3882], ["Mg", 0.4556, 0.3125, 0.8752], ["O", 0.4391, 0.5774, 0.3941], ["Mg", 0.4059, 0.8665, 0.6652], ["O", 0.334, 0.1807, 0.9127], ["O", 0.5638, 0.7202, 0.9867], ["O", 0.2818, 0.3483, 0.5482], ["O", 0.4929, 0.1615, 0.1722], ["O", 0.1425, 0.8906, 0.9265], ["Mg", 0.1889, 0.277, 0.8067], ["O", 0.2959, 0.8139, 0.5421], ["O", 0.1509, 0.5979, 0.2266], ["O", 0.3251, 0.9528, 0.3914], ["B", 0.2946, 0.8455, 0.4256], ["O", 0.3678, 0.5475, 0.128], ["O", 0.5905, 0.393, 0.8128], ["B", 0.3265, 0.4787, 0.0304], ["Mg", 0.336, 0.0725, 0.7834], ["Mg", 0.1147, 0.7919, 0.5701], ["O", 0.6893, 0.8699, 0.1764], ["O", 0.4034, 0.3787, 0.0203], ["Mg", 0.7922, 0.1233, 0.6478], ["Mg", 0.3566, 0.5585, 0.7674], ["O", 0.305, 0.7808, 0.0976], ["O", 0.639, 0.2949, 0.151], ["Mg", 0.3126, 0.6688, 0.2327]]}, "structure_after_r2scan": {"lattice_angstrom": [[11.279, 0.295, 0.056], [0.295, 11.703, 0.085], [0.056, 0.085, 11.864]], "sites_fractional": [["Mg", 0.8324, 0.0393, 0.9779], ["O", 0.0133, 0.7795, 0.1778], ["Mg", 0.1445, 0.5323, 0.9044], ["Mg", 0.9672, 0.0956, 0.45], ["B", 0.5201, 0.5939, 0.3049], ["O", 0.2586, 0.7596, 0.3434], ["O", 0.2503, 0.2487, 0.1975], ["N", 0.8148, 0.6339, 0.08], ["O", 0.7909, 0.4224, 0.8585], ["O", 0.9037, 0.5725, 0.6933], ["Mg", 0.105, 0.6834, 0.3643], ["O", 0.4661, 0.0284, 0.67], ["Mg", 0.594, 0.884, 0.0168], ["B", 0.6818, 0.4754, 0.8313], ["B", 0.9054, 0.3017, 0.5834], ["O", 0.893, 0.4229, 0.0739], ["Mg", 0.7705, 0.9106, 0.7841], ["Mg", 0.5995, 0.8025, 0.3712], ["Mg", 0.7235, 0.2668, 0.8465], ["O", 0.4145, 0.949, 0.1105], ["Mg", 0.6573, 0.6734, 0.1717], ["Mg", 0.4022, 0.4199, 0.4457], ["O", 0.3367, 0.359, 0.749], ["O", 0.8616, 0.7473, 0.792], ["Mg", 0.9583, 0.5544, 0.5375], ["Mg", 0.0162, 0.0171, 0.7204], ["N", 0.6619, 0.0792, 0.7564], ["Mg", 0.9775, 0.2983, 0.9665], ["Mg", 0.0263, 0.6224, 0.129], ["O", 0.9069, 0.0168, 0.5949], ["B", 0.6017, 0.1717, 0.1602], ["O", 0.3535, 0.1659, 0.3539], ["O", 0.7619, 0.8694, 0.9593], ["O", 0.6434, 0.8259, 0.6945], ["O", 0.0889, 0.3471, 0.3323], ["Mg", 0.9143, 0.3563, 0.3487], ["O", 0.1905, 0.5648, 0.7355], ["Mg", 0.4169, 0.6658, 0.0075], ["O", 0.6275, 0.1041, 0.5584], ["O", 0.5059, 0.7071, 0.2649], ["O", 0.9168, 0.9803, 0.8428], ["Mg", 0.418, 0.6543, 0.5477], ["O", 0.0715, 0.0715, 0.3074], ["O", 0.2014, 0.9416, 0.1347], ["O", 0.708, 0.8665, 0.5022], ["O", 0.0673, 0.3812, 0.8521], ["O", 0.8416, 0.0083, 0.3722], ["O", 0.5769, 0.1875, 0.9149], ["Mg", 0.5606, 0.7168, 0.7952], ["B", 0.333, 0.2536, 0.281], ["Mg", 0.8672, 0.0793, 0.2278], ["N", 0.1324, 0.607, 0.5281], ["N", 0.687, 0.0717, 0.1557], ["Mg", 0.2499, 0.2753, 0.0381], ["Mg", 0.9286, 0.4206, 0.7543], ["Mg", 0.0908, 0.0349, 0.0298], ["O", 0.203, 0.4457, 0.051], ["B", 0.6551, 0.9674, 0.2109], ["B", 0.3428, 0.3913, 0.637], ["Mg", 0.4433, 0.0993, 0.0163], ["O", 0.8525, 0.2745, 0.6857], ["Mg", 0.858, 0.837, 0.1107], ["O", 0.0425, 0.837, 0.4225], ["Mg", 0.0752, 0.2148, 0.2188], ["O", 0.5312, 0.7811, 0.5292], ["N", 0.1686, 0.119, 0.737], ["O", 0.1105, 0.8561, 0.7305], ["B", 0.5907, 0.0853, 0.8584], ["B", 0.5786, 0.0677, 0.6595], ["O", 0.4217, 0.6939, 0.7127], ["O", 0.9246, 0.7454, 0.5977], ["O", 0.3066, 0.9021, 0.791], ["B", 0.3126, 0.8914, 0.1132], ["B", 0.8447, 0.5245, 0.0704], ["O", 0.4092, 0.4843, 0.608], ["B", 0.8932, 0.6886, 0.6948], ["Mg", 0.7558, 0.6951, 0.9226], ["N", 0.8879, 0.5285, 0.3842], ["O", 0.5907, 0.5217, 0.2413], ["O", 0.7355, 0.6918, 0.3297], ["O", 0.3296, 0.5507, 0.9251], ["O", 0.8341, 0.2086, 0.9657], ["O", 0.9396, 0.9886, 0.102], ["Mg", 0.1313, 0.3211, 0.4885], ["Mg", 0.6833, 0.0224, 0.4304], ["O", 0.5844, 0.9661, 0.3102], ["Mg", 0.1397, 0.7958, 0.0544], ["O", 0.0944, 0.1998, 0.0433], ["Mg", 0.4245, 0.0311, 0.2692], ["B", 0.1619, 0.5814, 0.6319], ["N", 0.1246, 0.1498, 0.5209], ["Mg", 0.8844, 0.8799, 0.492], ["Mg", 0.0665, 0.9101, 0.2682], ["Mg", 0.9955, 0.817, 0.8634], ["O", 0.6703, 0.5908, 0.8224], ["Mg", 0.199, 0.4273, 0.2282], ["O", 0.3761, 0.3631, 0.2954], ["O", 0.8744, 0.2499, 0.4862], ["B", 0.631, 0.8224, 0.5801], ["B", 0.156, 0.1371, 0.6267], ["O", 0.9909, 0.3831, 0.584], ["B", 0.192, 0.8858, 0.8125], ["Mg", 0.4959, 0.4021, 0.1663], ["B", 0.8091, 0.6094, 0.3579], ["O", 0.0645, 0.6752, 0.9683], ["O", 0.896, 0.2416, 0.2309], ["O", 0.5283, 0.9976, 0.905], ["Mg", 0.7925, 0.2833, 0.1093], ["Mg", 0.2184, 0.0771, 0.3975], ["Mg", 0.4584, 0.3149, 0.8765], ["O", 0.4572, 0.5672, 0.4008], ["Mg", 0.401, 0.8612, 0.6525], ["O", 0.3273, 0.1828, 0.9116], ["O", 0.5665, 0.729, 0.9715], ["O", 0.2877, 0.3436, 0.5493], ["O", 0.482, 0.1549, 0.1639], ["O", 0.1411, 0.9015, 0.92], ["Mg", 0.1975, 0.2716, 0.8058], ["O", 0.2896, 0.8107, 0.533], ["O", 0.155, 0.5874, 0.2379], ["O", 0.3266, 0.943, 0.3804], ["B", 0.2927, 0.8386, 0.4176], ["O", 0.381, 0.5445, 0.1211], ["O", 0.5899, 0.4032, 0.8178], ["B", 0.3285, 0.4777, 0.0306], ["Mg", 0.3422, 0.0623, 0.7894], ["Mg", 0.1092, 0.7894, 0.5723], ["O", 0.6866, 0.8579, 0.1718], ["O", 0.4021, 0.3714, 0.0227], ["Mg", 0.7822, 0.1338, 0.6295], ["Mg", 0.3712, 0.5469, 0.7655], ["O", 0.312, 0.7744, 0.09], ["O", 0.6316, 0.2843, 0.1552], ["Mg", 0.315, 0.6628, 0.2254]]}, "run_times": ["r²SCAN and HSE06 on the channel's crystal in our DFT code (4 atoms): 11 s on 16 vCPUs (Intel Xeon).", "melt, quench and vibrations of the glass with PET-MAD, 6 runs (134 atoms): 1,848 to 1,910 s each on 4 vCPUs (AMD EPYC).", "r²SCAN relaxation of the glass in our DFT code, 6 runs (134 atoms): 339 to 821 s each on 16 vCPUs (Intel Xeon).", "levels of the glass in our DFT code, once with HSE06 and twice with dielectric-dependent PBE0, 6 runs (134 atoms): 324 to 904 s each on 16 vCPUs (AMD EPYC, Intel Xeon).", "melt and quench of the insulator on the channel with PET-MAD, 10 runs (317 atoms): 910 to 1,846 s each on 16 vCPUs (AMD EPYC, Intel Xeon).", "r²SCAN relaxation of the stack in our DFT code, 10 runs (407 atoms): 368 to 1,564 s each on 16 vCPUs (Intel Xeon)."]}